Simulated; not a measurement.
{"property": "XPS core-level shifts at a defect", "host": "silicon", "formula": "Si", "space_group": "Fd-3m", "defect": "Pt on a site of Si next to an interstitial O", "symbol": "Pt_Si–O_i(0)", "charge": 0, "series": ["Core-level shifts of O in silicon", "Core-level shifts of the host's atoms around a guest on a site of Si next to an interstitial O in silicon"], "method": "Every value is calculated by DFT, and not measured, in the plane-wave PAW program VASP 6.6.1. The cell has 216 sites, on a lattice from r²SCAN in our DFT code, with one mean-value k-point, a cutoff of 410 eV and the PAW files O, Pt and Si_GW. The start is the lowest state of this charge in an earlier search of many sites, shapes and spins, in r²SCAN and HSE06. Its relaxation is in the meta-GGA r²SCAN, as a closed shell. That state's bonds, charges and core levels are used to choose at most three atoms, within 5.5 Å of the defect. On that structure, r²SCAN, the screened hybrid HSE06 and the GGA PBEsol give each one's binding energy as the difference of two total energies (ΔSCF), without and with a whole core hole. Its electron leaves the cell, the valence electrons relax, and the atoms and the other core electrons are held. The hole has no spin, and there is no spin–orbit coupling. Such an energy holds a constant of the PAW file, so only its shift is given, from a reference in the same supercell. Our own code aligns each cell with the perfect one by its far atoms' core levels, and takes out the potential of a charged defect's images, as Kumagai and Oba's point charges (Phys. Rev. B 89, 195205) in the crystal's calculated static permittivity. The warm-ups start from neutral atoms' density, which in a charged cell draws a harmless warning from VASP's mixer (BRMIX).", "definitions": "A positive shift is to a higher binding energy. It's that between two peaks of one sample, with one Fermi level, in the limit of few defects. A defect that moves the Fermi level also moves all the peaks together, which isn't counted. A charged defect's own potential is counted, with no screening by free carriers or by a nearby defect of the other sign. The initial-state part is from the Kohn–Sham core level in the ground state, and the screening part is the rest, which is negative where the electrons screen the hole better than at the reference. The final state is the one that an SCF with a closed shell reached, and there are no satellites, widths or intensities. Few atoms lie beside a dilute defect, so a shift doesn't show that its peak could be seen. A small v is a vacancy.", "lab_check": "This method missed its lab check, whose mark was a mean miss of 25%. On 36 shifts of a host's atom with one or two known bonds changed, r²SCAN's mean miss was 0.63 eV, or 56% of the measured shifts' mean size (59% in HSE06 and 52% in PBEsol). Of the 34 that were measured at 0.3 eV or more, it gave 33 the right sign and 1 almost no shift, but it gave the smaller shift of Si–H in silicon the wrong sign. All are lines of O, C, Si, Ge or As, so no metal's line was checked, and none was measured at a lone defect in a bulk crystal. They are of the same bond at a surface, at an interface or in a film, where its strain, screening and charge differ. Our shift was too large in 13 of the 14 where our defect was charged (mostly O–H), and too small in 15 of the 22 where it was neutral. On 6 shifts between two forms of a guest, mostly in heavily doped or implanted samples, r²SCAN's mean miss was 2.55 eV (89%), with every sign right. Most of that miss is from two shifts in SiO₂ between forms of opposite charge, which it made about 2.5 times too large.", "known_error": "In our tests in r²SCAN, a cell about twice as large moved 35 shifts at 16 charged defects by a mean 0.02 eV (1.5% of their mean size) and at most 0.08, and 12 shifts at 6 neutral ones by a mean 0.04 eV (6%) and at most 0.15, at a deep defect in silicon. A cutoff of 600 eV with harder PAW files for the light elements moved 20 shifts by a mean 0.01 eV (0.7%). Like atoms' core levels in the perfect cells differ by up to 0.04 eV, and mostly by under 0.01, so a shift of under 0.1 eV means little. Searching 61 defects again, with three times the random moves, found a lower state at 7 of their 183 stable charges (4%).", "notes": ["Of the reference Pt_Si(0): In the search for starts, another spin was too close to this closed shell to tell which is lower.", "With one k-point, atoms that should be alike beside a deep defect in silicon can differ in their places and shifts, and the most shifted of them is the one given. ", "In our tests on a few gas molecules, the frozen core of this PAW file for Si made Si 2p shifts about 10% larger than all-electron ΔSCF's in PySCF with bonds to F or Cl, and about 20% with bonds to O."], "lines": [{"line": "Pt 4f", "atom": "Pt1", "which": "the defect's own Pt", "neighbours_in_r²SCAN": "4 Si at 2.31 to 2.35 Å", "against": "the line of Pt_Si(0) in the same crystal", "no_value": {"r²SCAN": "Its reference gave no value. With the core hole, the far atoms feel about half of the usual charge or less, by a rough test of ours. So unless a filled defect level is only polarised, the valence band may have given the defect much of an electron, leaving a hole spread over the cell, whose energy this cell can't give."}}, {"line": "O 1s", "atom": "O2", "which": "the defect's own O", "neighbours_in_r²SCAN": "2 Si at 1.62 Å", "against": "the line of O_i(0) in the same crystal", "shift_eV": {"r²SCAN": -0.04, "HSE06": -0.02, "PBEsol": -0.05}, "agreement_between_methods": "The three methods agree that it's within 0.1 eV of zero. They span 0.03 eV.", "parts_in_r²SCAN_eV": {"initial_state": 0.12, "screening": -0.16}, "alignment_and_images_included_in_r²SCAN_eV": 0.0, "reference_sites_in_r²SCAN": [{"neighbours": "2 Si at 1.61 Å"}]}, {"line": "Si 2p", "atom": "Si4", "which": "the Si whose bonds the defect changes most, or one of several such, which is on or near a site of its own, 1.6 Å from the nearest part of the defect", "neighbours_in_r²SCAN": "1 O at 1.62 Å, 1 Pt at 2.31 Å and 2 Si at 2.34 Å", "against": "the line of Si in the perfect crystal", "shift_eV": {"r²SCAN": 0.65, "HSE06": 0.68, "PBEsol": 0.54}, "agreement_between_methods": "The three methods agree on the sign. They span 0.14 eV, or 22% of their mean size.", "parts_in_r²SCAN_eV": {"initial_state": 0.48, "screening": 0.17}, "alignment_and_images_included_in_r²SCAN_eV": 0.01, "reference_sites_in_r²SCAN": [{"neighbours": "4 Si at 2.36 Å"}]}], "structure_in_r²SCAN": {"shape": "One Pt lies on a 4-fold site of Si, with 4 Si at 2.31 to 2.35 Å. One O lies between the sites, with 2 Si at 1.62 Å. Those two atoms are 2.99 Å apart. Of the host's other atoms, these have drawn apart: Si–Si from 2.36 to 3.23 Å.", "largest_force_eV_per_Å": 0.02, "triplet_above_the_closed_shell_at_this_structure_and_k_point_eV": 0.55, "nearest_and_most_shifted_atoms": {"columns": "atom, x, y and z (Å from the defect's middle), and initial-state shift (eV; O 1s, Pt 4f and Si 2p) from its own site in the perfect crystal, or for one of the defect's own atoms from its reference", "rows": ["Pt1 -1.048 -1.028 0.284 -0.19", "O2 1.048 1.029 -0.283 +0.12", "Si3 2.018 2.023 0.549 +0.33", "Si4 0.147 0.149 -1.307 +0.48", "Si5 -2.252 -2.250 -1.268 -0.09", "Si6 -2.107 0.441 1.784 +0.10", "Si7 0.428 -2.096 1.774 +0.12", "Si8 1.806 -0.980 -2.511 -0.17", "Si9 3.306 0.533 1.792 -0.20", "Si10 -0.983 1.813 -2.505 -0.16", "Si11 0.523 3.311 1.789 -0.19", "Si12 3.262 3.271 -0.998 -0.13", "Si13 -3.542 -3.535 0.283 +0.03", "Si14 -3.505 1.771 0.347 +0.08", "Si15 1.762 -3.496 0.344 +0.08", "Si16 -3.573 -0.857 3.083 -0.06"]}, "references": {"O_i(0)": "One O lies between the sites, with 2 Si at 1.61 Å. Of the host's other atoms, these have drawn apart: Si–Si from 2.36 to 3.21 Å.", "Pt_Si(0)": "One Pt lies on a 4-fold site of Si, with 4 Si at 2.33 to 2.35 Å."}, "primitive_cell_Å": ["0.0000 2.7221 -2.7221", "-2.7221 -2.7221 0.0000", "0.0000 2.7221 2.7221"], "supercell_matrix": [[-3, -6, -3], [-3, 0, 3], [-3, 0, -3]], "nearest_image_Å": 16.3}, "run_times": ["r²SCAN relaxation in VASP, with core levels and a triplet's single point, 2 runs (216 to 217 atoms): 1,584 to 1,716 s each on 16 vCPUs (AMD EPYC, Intel Xeon).", "r²SCAN relaxation of the perfect cell in VASP, with core levels and Bader charges (216 atoms): 645 s on 16 vCPUs (AMD EPYC).", "r²SCAN relaxation in VASP, with core levels, a triplet's single point and Bader charges (217 atoms): 2,161 s on 16 vCPUs (AMD EPYC).", "r²SCAN single point in VASP, and its Bader charges in critic2 (216 atoms): 600 s on 16 vCPUs (AMD EPYC).", "r²SCAN single points without a core hole and with each, in VASP, from a semilocal warm-up, 4 runs (216 to 217 atoms): 894 to 2,415 s each on 16 vCPUs (AMD EPYC).", "HSE06 single point without a core hole, in VASP, from a semilocal warm-up, 3 runs (216 to 217 atoms): 1,399 to 2,036 s each on 16 vCPUs (AMD EPYC).", "HSE06 single point with a core hole, in VASP, from a semilocal warm-up, 4 runs (216 to 217 atoms): 1,311 to 2,382 s each on 16 vCPUs (AMD EPYC, Intel Xeon).", "PBEsol single points without a core hole and with each, in VASP, from a semilocal warm-up, 3 runs (216 to 217 atoms): 415 to 1,074 s each on 16 vCPUs (AMD EPYC).", "PBEsol single point without a core hole, in VASP, from a semilocal warm-up (216 atoms): 205 s on 16 vCPUs (AMD EPYC)."]}